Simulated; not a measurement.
{"formula": "NaH2AsO4·H2O", "space_group": "P2_12_12_1", "property": "refractive index and optical absorption", "method": {"name": "r²SCAN by independent particles, moved to HSE06's gap, without excitons, local fields, phonons or spin–orbit coupling", "program": "dft", "known_error": "In our tests on 54 crystals with direct gaps over 1.2 eV, it missed the refractive index measured below the gap by 3% on average, while Abbe numbers were about a quarter too high, and absorption near the edge was often only half the measured."}, "notes": ["The onsets share the error of HSE06's gap. In our tests on 19 crystals other than halides to which it gave over 6 eV, HSE06 missed the measured gap, mostly an edge of absorption, by 0.65 eV on average, and was usually too narrow.", "The remaining notes are on the crystal's structure and ground state.", "The gap in r²SCAN is typically 20 to 30% too narrow, by our tests."], "structure": {"cell": {"a": 5.114, "b": 8.41, "c": 10.295}, "sites": [["Na", "4a", 0.0768, 0.0948, 0.0915], ["H", "4a", 0.0408, 0.5076, 0.8012], ["H", "4a", 0.0565, 0.4487, 0.0492], ["H", "4a", 0.1402, 0.8835, 0.3499], ["H", "4a", 0.179, 0.2684, 0.3922], ["As", "4a", 0.0838, 0.3051, 0.6588], ["O", "4a", 0.0721, 0.8648, 0.4373], ["O", "4a", 0.172, 0.3929, 0.5211], ["O", "4a", 0.1759, 0.4202, 0.7896], ["O", "4a", 0.1975, 0.1229, 0.6856], ["O", "4a", 0.2452, 0.1971, 0.3219]], "relaxed_in": "r²SCAN", "starting_structure": "a calculated one from the Open Quantum Materials Database"}, "values": {"refractive_index_at_long_wavelengths": 1.56, "electronic_permittivity": 2.44, "refractive_index_at_589_nm": 1.58, "refractive_index_at_589_nm_by_polarisation": {"along a": 1.56, "along b": 1.58, "along c": 1.58}, "birefringence_at_long_wavelengths": 0.018, "birefringence_at_589_nm": 0.018, "abbe_number": 61, "onset_of_direct_absorption_at_1_per_μm_eV": 6.51, "onset_above_band_gap_eV": 0.37, "onset_of_direct_absorption_at_10_per_μm_eV": 7.01, "direct_absorption_at_589_nm_per_μm": 0, "efficiency_of_an_ideal_solar_cell_0.5_μm_thick_by_direct_absorption_percent": 0.0}, "measured": ["Measured on NaH2AsO4(H2O) (phase not stated): refractive index 1.5535 (single listed value).", "Measured on NaH2AsO4(H2O)1 (orthorhombic): refractive index 1.5535 (at 589 nm).", "Measured on NaH2AsO4(H2O) (phase not stated): refractive index 1.5535 (at 589 nm, anisotropic crystal)."], "ground_state": {"method": "r²SCAN", "program": "dft", "energy_above_hull_meV_per_atom": 0, "magnetic_order": "none"}, "notes_on_the_results": {"notes": ["Every transition is moved up by 1.26 eV, which makes the least direct gap 6.17 eV, as in HSE06. The band gap in HSE06 is 6.13 eV, and without phonons nothing is absorbed between the two.", "The transition across r²SCAN's least direct gap, at Γ, is weak: its Kane energy 2|p|²/m is 0.11 eV, as a mean over polarisations (0.32 along a, 0.00 along b and 0.00 along c). The first transition at that point whose mean Kane energy is 1 eV or more lies 0.50 eV higher.", "Direct absorption that is under 1 per μm, but can still matter in a thick piece, begins at the least direct gap of 6.17 eV.", "Some polarisation reaches 1 per μm at 6.40 eV, and at 6.67 eV all of them do, a spread of 0.27 eV. By axis, it is first reached at 6.49 eV along a, 6.40 eV along b and 6.67 eV along c.", "Up to 13 eV, the mean ε₂, smoothed by 0.1 eV, has peaks of 1.6 at 8.7 eV and 2.7 at 10.6 eV."]}, "run_times": {"this_property": ["HSE06 single point with band energies (44 atoms, 18 k-points, bands at 6 k-points): 30 s on 16 vCPUs (AMD EPYC).", "r²SCAN single point with independent-particle optics (44 atoms, 54 k-points, 223 bands, k·p interpolation between the k-points): 47 s on 16 vCPUs (AMD EPYC).", "r²SCAN single point with independent-particle optics (44 atoms, 54 k-points, 1 k-point for the optics, 72 empty bands): 26 s on 16 vCPUs (AMD EPYC).", "Together these used 27 vCPU-minutes."]}}